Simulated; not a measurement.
{"formula": "Tl2F3", "space_group": "C2/m", "property": "Bader charges", "method": {"name": "r²SCAN, with Bader's analysis of the density", "program": "our DFT code", "known_error": "In our tests on over 100 crystals, our DFT code's and VASP's mean charges of an element differed by 0.01 e in the median, and by about 0.3 e at most, in perchlorates, where our DFT code's match a calculation with all the electrons."}, "notes": ["Sites are numbered by element in the order of the structure's list, and are given only where an element's atoms differ by 0.05 e or more.", "A Bader charge is not an oxidation state: in a salt it's usually smaller, and in an alloy it also counts how the atoms share the space.", "Our own script averages the atoms' charges, and gives any maximum of the density on a bond between two like atoms of a non-metal or metalloid to those atoms.", "The values leave out spin–orbit coupling.", "The remaining notes are on the crystal's structure and ground state.", "The gap of a halide in r²SCAN is typically 25 to 35% too narrow, by our tests."], "values": {"mean_charges_e": {"Tl": 1.12, "F": -0.75}, "charges_of_unlike_sites_e": {"Tl1": 1.39, "Tl2": 0.85}, "mean_basin_volumes_Å3": {"Tl": 25.3, "F": 15.9}}, "structure": {"cell": {"a": 16.141, "b": 4.527, "c": 5.501, "beta": 99.14}, "sites": [["Tl", "4i", 0.05, 0, 0.3263], ["Tl", "4i", 0.3035, 0, 0.2439], ["F", "4i", 0.0852, 0, 0.971], ["F", "4i", 0.1864, 0, 0.506], ["F", "4i", 0.4152, 0, 0.6556]], "relaxed_in": "r²SCAN", "starting_structure": "a calculated one from the Alexandria database"}, "ground_state": {"method": "r²SCAN", "program": "our DFT code", "energy_above_hull_meV_per_atom": 59, "magnetic_order": "none"}, "run_times": {"this_property": ["Our DFT code, r²SCAN single point with Bader charges (10 atoms, 192 k-points): 24 s on 4 vCPUs (Intel Xeon)."]}}